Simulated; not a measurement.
{"formula": "Pt6CuSn", "space_group": "Fm-3m", "property": "Bader charges", "method": {"name": "r²SCAN, with Bader's analysis of the density", "program": "our DFT code", "known_error": "In our tests on over 100 crystals, our DFT code's and VASP's mean charges of an element differed by 0.01 e in the median, and by about 0.3 e at most, in perchlorates, where our DFT code's match a calculation with all the electrons."}, "notes": ["A Bader charge is not an oxidation state: in a salt it's usually smaller, and in an alloy it also counts how the atoms share the space.", "Our own script averages the atoms' charges, and gives any maximum of the density on a bond between two like atoms of a non-metal or metalloid to those atoms.", "Electrons between the atoms, as in an electride, count as an atom's unless the density has a maximum there.", "The values leave out spin–orbit coupling."], "values": {"mean_charges_e": {"Pt": -0.3, "Cu": 0.5, "Sn": 1.28}, "mean_basin_volumes_Å3": {"Pt": 16.7, "Cu": 10.5, "Sn": 12.7}}, "structure": {"cell": {"a": 7.9}, "sites": [["Pt", "24d", 0, 0.25, 0.25], ["Cu", "4a", 0, 0, 0], ["Sn", "4b", 0.5, 0.5, 0.5]], "relaxed_in": "r²SCAN", "starting_structure": "a calculated one, made by putting other elements into a structure from the Materials Project or the Crystallography Open Database and relaxing it with the learned potential PET-OMat"}, "ground_state": {"method": "r²SCAN", "program": "our DFT code", "energy_above_hull_meV_per_atom": 30, "magnetic_order": "none"}, "run_times": {"this_property": ["Our DFT code, r²SCAN single point with Bader charges (8 atoms, 9×9×9 k-mesh): 13 s on 4 vCPUs (AMD EPYC)."]}}